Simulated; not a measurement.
{"material": "amorphous Si₀.₉Al₀.₁O₀.₄₃N₁.₀₁ on GaN", "family": "amorphous insulators on GaN and silicon carbide", "design": {"channel": "GaN", "host": "Si", "guest": "Al", "share": 0.1, "nitrogen": 0.7}, "what": "one cell of amorphous Si₀.₉Al₀.₁O₀.₄₃N₁.₀₁", "formula": "Al5N53O22Si47", "method": "Quenched from the melt with the learned potential PET-MAD, which also gave the vibrations, and relaxed with its cell in r²SCAN (our DFT code). The gap with vibrations is from one snapshot, so its difference from the gap at rest is noisy. A gap is at Γ. It passes over one filled level for every 20 anions, and up to as many empty ones that are spread over fewer than ten atoms. The optical permittivity is from r²SCAN in VASP.", "check_against_measurements": {"summary": "Barriers for holes were compared with 18 photoemission values from three groups, mostly of simple oxides on GaN. A change of insulator within one group's values was 0.63 eV off, against 1.03 eV for predicting no change, but among the metal oxides alone it was hardly better than predicting no change. Barriers for electrons failed the same check (1.6 eV off, no better than no change), and oxynitrides, the interface's own dipole and the other properties are unchecked.", "properties": {"barrier for holes": {"bar": "missed, with an error in a change of 0.63 eV, where 0.5 was allowed and predicting no change gives 1.03", "least_change_taken_as_resolved": "0.65 eV"}}, "failed": {"barrier for electrons": "an error in a change of 1.63 eV, against a bar of 0.50 and 1.60 for predicting no change"}}, "known_limit": "Against 12 measured cases on GaN and SiC, ten of this method's conduction edges were within about 0.8 eV, as often high as low. MgO's was about 3 eV too low, and that of an oxide of Al and Ti 1.5 eV too high. So a change in the barrier for electrons between insulators was no better than predicting none.", "caveats": ["By our own rule, a cell is partly crystallised if its cations' strongest Bragg peak is over half a perfect crystal's. Glassy ones have 0.15 to 0.4 of it, and some lie between.", "The hybrid's gaps of these glasses can miss those of real films by about 2 eV either way. Silica's is 9.9 eV against a measured 8.9 (Afanas'ev and Stesmans, 2000), and MgO's barriers on GaN are 2.3 eV for holes and 0.1 for electrons, against a measured 1.2 and 2.8 (Supardan and colleagues, 2019)."], "quench_ps": 13.8, "partly_crystallised": false, "density_g_cm3": 2.651, "optical_permittivity_zz": 3.364, "gap_ev": {"r2scan": 3.413, "hse06": 4.344, "dielectric_dependent_pbe0": 5.507, "dielectric_dependent_pbe0_with_vibrations": 5.481}, "cations": {"Al": {"anions_around": 4.4, "median_bond_angstrom": 1.903}, "Si": {"anions_around": 3.957, "median_bond_angstrom": 1.722}}, "largest_force_left_ev_angstrom": 0.029, "structure_from_learned_potential": {"lattice_angstrom": [[11.71, 0.0, 0.0], [0.0, 11.71, 0.0], [0.0, 0.0, 11.71]], "sites_fractional": [["Al", 0.3096, 0.63, 0.4142], ["N", 0.1993, 0.7468, 0.7618], ["N", 0.4516, 0.4416, 0.5075], ["Si", 0.8495, 0.949, 0.0878], ["Si", 0.5284, 0.1851, 0.7596], ["Si", 0.3686, 0.1673, 0.278], ["N", 0.7083, 0.0027, 0.0694], ["Si", 0.4877, 0.852, 0.3316], ["O", 0.0964, 0.1669, 0.0564], ["O", 0.9836, 0.5189, 0.4619], ["N", 0.4406, 0.0704, 0.7257], ["N", 0.019, 0.9616, 0.4601], ["Si", 0.6073, 0.8516, 0.524], ["N", 0.6311, 0.8227, 0.374], ["Si", 0.4685, 0.6303, 0.2474], ["N", 0.6515, 0.11, 0.8015], ["Al", 0.9503, 0.9586, 0.6047], ["N", 0.3008, 0.0344, 0.0876], ["N", 0.2445, 0.9524, 0.5619], ["O", 0.3157, 0.9202, 0.8614], ["N", 0.6249, 0.987, 0.589], ["Si", 0.6969, 0.6135, 0.6246], ["Si", 0.0574, 0.7369, 0.7189], ["O", 0.5161, 0.866, 0.78], ["N", 0.3636, 0.275, 0.3756], ["N", 0.8927, 0.0916, 0.0991], ["N", 0.3256, 0.4609, 0.9385], ["O", 0.0184, 0.7147, 0.1605], ["Si", 0.3145, 0.2209, 0.5056], ["Si", 0.3284, 0.8517, 0.5328], ["O", 0.9742, 0.2399, 0.7978], ["N", 0.8474, 0.6876, 0.3432], ["Si", 0.9961, 0.1752, 0.1548], ["Si", 0.5092, 0.6707, 0.9689], ["Si", 0.8826, 0.5851, 0.8262], ["N", 0.6126, 0.4949, 0.6639], ["Si", 0.1363, 0.0412, 0.5476], ["Si", 0.22, 0.5534, 0.2277], ["O", 0.1023, 0.3917, 0.9214], ["N", 0.7439, 0.9047, 0.7886], ["Si", 0.3266, 0.4473, 0.5941], ["O", 0.1861, 0.8609, 0.2168], ["N", 0.4779, 0.1492, 0.1861], ["Si", 0.4804, 0.0286, 0.5857], ["Si", 0.1474, 0.7614, 0.1162], ["Si", 0.6404, 0.8033, 0.7866], ["N", 0.2887, 0.2722, 0.0132], ["N", 0.6776, 0.2001, 0.0036], ["Si", 0.611, 0.3148, 0.9515], ["N", 0.2942, 0.043, 0.3199], ["Si", 0.2099, 0.4024, 0.0074], ["N", 0.8451, 0.0711, 0.6535], ["Si", 0.3756, 0.5627, 0.8464], ["N", 0.3749, 0.699, 0.9077], ["O", 0.3058, 0.3078, 0.6138], ["N", 0.0631, 0.0639, 0.6647], ["N", 0.5494, 0.3863, 0.2814], ["Si", 0.4387, 0.9686, 0.8356], ["N", 0.4972, 0.2792, 0.867], ["Si", 0.1097, 0.5734, 0.4766], ["N", 0.8641, 0.8434, 0.9784], ["Al", 0.6605, 0.4539, 0.3728], ["N", 0.4429, 0.9162, 0.2033], ["N", 0.7633, 0.7366, 0.1553], ["N", 0.957, 0.8432, 0.715], ["Si", 0.9006, 0.751, 0.2209], ["Al", 0.5761, 0.269, 0.1828], ["O", 0.2389, 0.6571, 0.1386], ["Si", 0.8638, 0.5559, 0.4096], ["Si", 0.6437, 0.0644, 0.9453], ["N", 0.1586, 0.6183, 0.3434], ["N", 0.6361, 0.7468, 0.9311], ["Si", 0.9877, 0.9743, 0.3229], ["N", 0.6105, 0.5959, 0.3005], ["N", 0.9052, 0.9014, 0.2276], ["N", 0.1801, 0.1656, 0.4727], ["N", 0.3225, 0.5408, 0.7108], ["N", 0.3641, 0.5223, 0.289], ["O", 0.8936, 0.3595, 0.9756], ["N", 0.6398, 0.7503, 0.6285], ["N", 0.7538, 0.6128, 0.7619], ["N", 0.0502, 0.0914, 0.2694], ["O", 0.7673, 0.578, 0.5127], ["Si", 0.4069, 0.3427, 0.9668], ["Si", 0.1734, 0.1287, 0.3324], ["N", 0.8315, 0.5947, 0.9669], ["Si", 0.5692, 0.3849, 0.5791], ["Si", 0.4497, 0.0286, 0.1004], ["Si", 0.9802, 0.3571, 0.867], ["O", 0.9944, 0.6591, 0.8171], ["N", 0.9503, 0.2995, 0.1978], ["N", 0.328, 0.7137, 0.5493], ["Si", 0.2933, 0.9467, 0.2088], ["Si", 0.2564, 0.7936, 0.8897], ["O", 0.1831, 0.449, 0.1373], ["O", 0.6629, 0.3596, 0.4864], ["N", 0.5033, 0.0215, 0.9628], ["O", 0.7248, 0.2247, 0.2185], ["N", 0.7387, 0.4303, 0.1242], ["O", 0.9245, 0.4574, 0.7886], ["N", 0.8102, 0.4466, 0.335], ["O", 0.5512, 0.2669, 0.651], ["O", 0.9315, 0.0274, 0.8586], ["Si", 0.7041, 0.7112, 0.2947], ["Si", 0.4273, 0.4054, 0.3623], ["O", 0.4198, 0.129, 0.5153], ["N", 0.2334, 0.5047, 0.5063], ["Si", 0.6406, 0.5183, 0.8022], ["N", 0.1576, 0.8103, 0.9878], ["Si", 0.7188, 0.0243, 0.7011], ["N", 0.4078, 0.7329, 0.328], ["Si", 0.9565, 0.1124, 0.7462], ["Si", 0.7666, 0.7301, 0.0079], ["Si", 0.2414, 0.6566, 0.6529], ["Al", 0.5909, 0.4891, 0.151], ["N", 0.1001, 0.6586, 0.5989], ["N", 0.5119, 0.6241, 0.1075], ["O", 0.6987, 0.4141, 0.8912], ["N", 0.5232, 0.5544, 0.8734], ["N", 0.5259, 0.3686, 0.0572], ["Si", 0.8859, 0.8961, 0.8367], ["N", 0.4626, 0.9011, 0.4895], ["Si", 0.803, 0.4586, 0.003], ["O", 0.2336, 0.2121, 0.2214], ["Si", 0.2307, 0.1612, 0.0806], ["Si", 0.7582, 0.1398, 0.1084], ["Si", 0.8292, 0.36, 0.2246]]}, "structure_after_r2scan": {"lattice_angstrom": [[11.777, 0.186, -0.061], [0.186, 11.798, -0.138], [-0.061, -0.138, 11.496]], "sites_fractional": [["Al", 0.3089, 0.6329, 0.4135], ["N", 0.1943, 0.7487, 0.7665], ["N", 0.453, 0.4404, 0.5091], ["Si", 0.8486, 0.947, 0.0893], ["Si", 0.5278, 0.185, 0.7573], ["Si", 0.3679, 0.168, 0.2779], ["N", 0.7094, 0.0057, 0.0709], ["Si", 0.4864, 0.8508, 0.3303], ["O", 0.0967, 0.1661, 0.0494], ["O", 0.9887, 0.5172, 0.4586], ["N", 0.4393, 0.0726, 0.7242], ["N", 0.0284, 0.9637, 0.461], ["Si", 0.606, 0.8488, 0.5239], ["N", 0.6296, 0.819, 0.3729], ["Si", 0.4688, 0.6306, 0.2486], ["N", 0.6505, 0.1099, 0.7998], ["Al", 0.956, 0.9558, 0.6043], ["N", 0.3024, 0.0371, 0.0848], ["N", 0.2514, 0.9594, 0.5678], ["O", 0.3151, 0.9228, 0.8604], ["N", 0.6222, 0.9847, 0.5861], ["Si", 0.6948, 0.6104, 0.6251], ["Si", 0.0545, 0.7342, 0.7213], ["O", 0.5117, 0.8667, 0.7756], ["N", 0.3612, 0.2788, 0.375], ["N", 0.8949, 0.0859, 0.0981], ["N", 0.3245, 0.4621, 0.9391], ["O", 0.0199, 0.7194, 0.1606], ["Si", 0.3141, 0.2236, 0.5054], ["Si", 0.3283, 0.8526, 0.5346], ["O", 0.9665, 0.2363, 0.7996], ["N", 0.8485, 0.682, 0.3425], ["Si", 0.9979, 0.1698, 0.1503], ["Si", 0.5097, 0.6736, 0.9697], ["Si", 0.8823, 0.582, 0.8267], ["N", 0.6138, 0.4938, 0.663], ["Si", 0.1381, 0.0445, 0.5518], ["Si", 0.2204, 0.5577, 0.2246], ["O", 0.1042, 0.3887, 0.9147], ["N", 0.7396, 0.9035, 0.7885], ["Si", 0.3282, 0.4495, 0.5933], ["O", 0.1897, 0.8646, 0.221], ["N", 0.4786, 0.1493, 0.1869], ["Si", 0.4771, 0.0275, 0.582], ["Si", 0.1475, 0.766, 0.1182], ["Si", 0.6369, 0.805, 0.7857], ["N", 0.2898, 0.2744, 0.0139], ["N", 0.6767, 0.2002, 0.0049], ["Si", 0.6117, 0.3163, 0.9521], ["N", 0.2965, 0.0461, 0.3191], ["Si", 0.2098, 0.404, 0.0039], ["N", 0.8439, 0.0638, 0.6529], ["Si", 0.3745, 0.5649, 0.8505], ["N", 0.3736, 0.7027, 0.9106], ["O", 0.308, 0.3124, 0.6158], ["N", 0.0616, 0.0616, 0.6699], ["N", 0.5503, 0.3856, 0.2844], ["Si", 0.4354, 0.9716, 0.8332], ["N", 0.4969, 0.2794, 0.8672], ["Si", 0.1117, 0.5734, 0.4736], ["N", 0.8614, 0.8405, 0.9776], ["Al", 0.6625, 0.4522, 0.377], ["N", 0.4434, 0.9155, 0.2005], ["N", 0.763, 0.7391, 0.1566], ["N", 0.9552, 0.8416, 0.7137], ["Si", 0.9007, 0.7514, 0.2235], ["Al", 0.5758, 0.2664, 0.1839], ["O", 0.2385, 0.6589, 0.1351], ["Si", 0.8658, 0.5517, 0.4093], ["Si", 0.6425, 0.065, 0.9447], ["N", 0.1577, 0.6227, 0.342], ["N", 0.6338, 0.7482, 0.9305], ["Si", 0.9942, 0.9737, 0.3217], ["N", 0.6125, 0.5931, 0.3025], ["N", 0.9048, 0.9011, 0.2314], ["N", 0.1801, 0.1676, 0.4762], ["N", 0.3215, 0.5442, 0.7118], ["N", 0.3653, 0.5249, 0.287], ["O", 0.8981, 0.363, 0.9761], ["N", 0.6378, 0.748, 0.6287], ["N", 0.7524, 0.609, 0.7636], ["N", 0.0541, 0.0876, 0.2661], ["O", 0.7687, 0.5761, 0.5131], ["Si", 0.4068, 0.3433, 0.9686], ["Si", 0.1738, 0.1298, 0.3322], ["N", 0.8312, 0.5931, 0.9696], ["Si", 0.5713, 0.3819, 0.5793], ["Si", 0.4508, 0.0284, 0.1], ["Si", 0.9806, 0.3556, 0.8647], ["O", 0.9903, 0.6569, 0.8163], ["N", 0.9497, 0.2936, 0.1958], ["N", 0.3261, 0.7162, 0.5521], ["Si", 0.2939, 0.9491, 0.2052], ["Si", 0.2558, 0.8005, 0.8926], ["O", 0.1793, 0.4538, 0.1351], ["O", 0.6671, 0.3559, 0.4877], ["N", 0.504, 0.0226, 0.9606], ["O", 0.728, 0.2267, 0.2216], ["N", 0.7383, 0.4269, 0.1239], ["O", 0.9263, 0.4552, 0.7844], ["N", 0.8116, 0.4408, 0.3388], ["O", 0.5521, 0.2656, 0.6492], ["O", 0.9258, 0.0247, 0.8614], ["Si", 0.7044, 0.7066, 0.2939], ["Si", 0.427, 0.406, 0.3622], ["O", 0.4211, 0.1303, 0.5107], ["N", 0.2374, 0.5044, 0.4991], ["Si", 0.6404, 0.5184, 0.8038], ["N", 0.1576, 0.8212, 0.9918], ["Si", 0.7176, 0.0214, 0.6983], ["N", 0.4068, 0.735, 0.3286], ["Si", 0.9516, 0.108, 0.7494], ["Si", 0.7655, 0.7305, 0.0075], ["Si", 0.2413, 0.6607, 0.6558], ["Al", 0.592, 0.487, 0.1545], ["N", 0.1019, 0.658, 0.5989], ["N", 0.5154, 0.6249, 0.1084], ["O", 0.6982, 0.4129, 0.8916], ["N", 0.5222, 0.5549, 0.8747], ["N", 0.5248, 0.3696, 0.0594], ["Si", 0.8815, 0.8949, 0.836], ["N", 0.4602, 0.8986, 0.4895], ["Si", 0.8036, 0.459, 0.005], ["O", 0.2292, 0.2126, 0.2211], ["Si", 0.2302, 0.1639, 0.0763], ["Si", 0.7619, 0.1404, 0.1082], ["Si", 0.8281, 0.3533, 0.2252]]}, "run_times": ["r²SCAN and HSE06 on the channel's crystal in our DFT code (4 atoms): 11 s on 16 vCPUs (Intel Xeon).", "melt, quench and vibrations of the glass with PET-MAD, 6 runs (127 atoms): 2,326 to 2,972 s each on 4 vCPUs (AMD EPYC).", "r²SCAN relaxation of the glass in our DFT code, 6 runs (127 atoms): 97 to 188 s each on 16 vCPUs (AMD EPYC, Intel Xeon).", "levels of the glass in our DFT code, once with HSE06 and twice with dielectric-dependent PBE0, 6 runs (127 atoms): 137 to 743 s each on 16 vCPUs (AMD EPYC, Intel Xeon).", "melt and quench of the insulator on the channel with PET-MAD, 10 runs (314 atoms): 1,447 to 2,770 s each on 16 vCPUs (AMD EPYC).", "r²SCAN relaxation of the stack in our DFT code, 10 runs (404 atoms): 305 to 1,534 s each on 16 vCPUs (AMD EPYC, Intel Xeon)."]}